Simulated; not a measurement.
{"formula": "CaAl2O(BO3)2", "space_group": "R-3c", "property": "Seebeck coefficient against doping and temperature", "of": {"carriers": "holes"}, "method": {"name": "Boltzmann equation at a constant relaxation time, on r²SCAN's bands with spin–orbit coupling", "program": "The DFT code and BoltzTraP2 26.3.1", "known_error": "In our only tests with gaps over 1 eV in r²SCAN, on three oxides and TiCoSb, whose gaps reach 2.2 eV, it fell short of all 14 measured coefficients, typically by a third. Our checks add no k-points between the lines that a note describes, so a value can occasionally be off by several times what they show, above all where many bands cross near an edge, as in a supercell."}, "notes": ["Each mass is that of one parabolic band with as many holes and the same conductivity or Seebeck coefficient.", "The values without an axis are for grains of all orientations side by side.", "While one sign of carrier conducts, the coefficient depends on how the relaxation time changes with energy, and not on its length. The second set of values has scattering in proportion to the density of states, which in doped crystals missed measurements by more, nearly always falling short, and sometimes had the wrong sign.", "The highest power factor is sought among the dopings of 10¹⁷ to 10²¹ per cm³ that give the coefficient the carriers' own sign, and leave the Fermi level within 0.5 eV of the gap.", "Doping only moves the Fermi level in the static crystal's bands, which is crude at 10²¹ per cm³. Phonon drag and polarons are left out, and whether the crystal can be so doped or so heated isn't calculated.", "The remaining notes are on the crystal's structure and ground state.", "The gap in r²SCAN is typically 20 to 30% too narrow, by our tests."], "caution": "Some of these results are doubtful; see the notes after them.", "structure": {"cell": {"a": 4.821, "c": 46.675}, "sites": [["Ca", "6b", 0, 0, 0], ["Al", "12c", 0, 0, 0.2141], ["B", "12c", 0, 0, 0.1343], ["O", "6a", 0, 0, 0.25], ["O", "36f", 0.0316, 0.4032, 0.0314]], "relaxed_in": "r²SCAN", "starting_structure": "a calculated one from the Materials Project"}, "values": {"net_doping_per_cm3": [1e+18, 1e+19, 1e+20, 1e+21], "seebeck_coefficient_microvolt_per_K": {"300 K": [802, 604, 406, 212], "600 K": [852, 654, 455, 256], "900 K": [866, 668, 470, 269]}, "seebeck_coefficient_with_scattering_by_density_of_states_microvolt_per_K": {"300 K": [740, 542, 345, 162], "600 K": [835, 637, 439, 243], "900 K": [862, 663, 465, 266]}, "seebeck_coefficient_by_axis_microvolt_per_K": {"a": {"300 K": [828, 630, 432, 237], "600 K": [870, 671, 473, 273], "900 K": [879, 681, 482, 282]}, "c": {"300 K": [null, null, null, null], "600 K": [null, null, null, null], "900 K": [null, null, null, null]}}, "conductivity_over_relaxation_time_1e18_per_ohm_m_s": {"300 K": [0.0021, 0.021, 0.21, null], "600 K": [null, null, null, null], "900 K": [null, null, null, null]}, "conductivity_over_relaxation_time_by_axis_1e18_per_ohm_m_s": {"a": {"300 K": [0.0014, 0.014, 0.14, 1.3], "600 K": [0.00096, 0.0096, 0.096, 0.93], "900 K": [0.00075, 0.0075, 0.074, 0.72]}, "c": {"300 K": [null, null, null, null], "600 K": [null, null, null, null], "900 K": [null, null, null, null]}}, "fermi_level_below_the_valence_band_top_eV": {"300 K": [-0.18, -0.12, -0.06, 0.0], "600 K": [-0.43, -0.31, -0.19, -0.07], "900 K": [-0.68, -0.5, -0.32, -0.14]}, "conductivity_mass_in_electron_masses": {"300 K": [14, 14, 14, null], "600 K": [null, null, null, null], "900 K": [null, null, null, null]}, "seebeck_mass_in_electron_masses": {"300 K": [11, 11, 11, 11], "600 K": [8.0, 8.0, 8.0, 7.7], "900 K": [6.0, 6.0, 6.0, 5.7]}, "highest_power_factor_over_relaxation_time_1e10_W_per_m_K2_s": {"300 K": null, "600 K": null, "900 K": null}, "doping_at_that_power_factor_per_cm3": {"300 K": null, "600 K": null, "900 K": null}, "seebeck_coefficient_at_that_power_factor_microvolt_per_K": {"300 K": null, "600 K": null, "900 K": null}, "gap_of_these_bands_eV": 5.46}, "ground_state": {"method": "r²SCAN", "program": "dft", "energy_above_hull_meV_per_atom": 20, "magnetic_order": "none"}, "notes_on_the_results": {"notes": ["The holes are so heavy that they may hop rather than move in bands, which the calculation assumes.", "The bands have a gap of 5.46 eV, against a gap of 5.46 eV without spin–orbit coupling.", "The sums count the calculated bands' states within 1.2 eV of the band edges, with BoltzTraP2's limit on the Fermi function's argument (fd._FD_XMAX) set to 60. For the second set, our script finds the mean squared velocity at each energy in bins of 0.005 meV, on up to eight randomly shifted k-meshes.", "BoltzTraP2 interpolated the bands from 287 k-points that symmetry leaves distinct, and misses further points near the edges by about 1 meV. The crystal's lattice planes lie up to 15.6 Å apart, so each k-point near a band edge was put on a line of 16 across the zone, at right angles to those planes. As a check, the sums were repeated with lines of half as many, and with a Fourier series that is smoother from one line to the next, each time with other random shifts. That changes the given tables of Seebeck coefficients and conductivities by 5% or less, with a coefficient's size taken as at least 86 μV/K and at most 500. Any that it changes by over 5%, or doesn't give, is null, as is an axis's coefficient wherever its conductivity is. So is any mass or power factor that rests on one, or itself changes by over 10%, or whose best doping isn't settled."]}, "run_times": {"this_property": ["r²SCAN+SOC single point with band energies, 5 runs (24 atoms, 49 k-points): from 11 s (bands at 3 k-points) to 2.5 min (bands at 221 k-points) on 16 vCPUs, summing to 3.8 min.", "BoltzTraP2, band interpolation and Boltzmann transport, 3 runs (24 atoms, 12 bands): from 31 s (159 irreducible k-points) to 45 s (287 irreducible k-points) on 4 vCPUs (Intel Xeon), summing to 1.8 min.", "Together these used 69 vCPU-minutes."]}}